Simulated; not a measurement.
{"subject": "Diffusion of Ta in place of Co, with one Co vacancy, along the Σ11 (113)[1-10] symmetric tilt boundary of CoSi2 (fluorite)", "series": ["Vacancies, alone or with a guest, diffusing along the Σ11 (113)[1-10] symmetric tilt boundary of CoSi2 (fluorite), in which the moving element changes", "Diffusion of Ta in place of Co, with one Co vacancy, along grain boundaries of CoSi2 (fluorite), in which the boundary changes"], "method": "Plane-wave PAW r²SCAN, at a cutoff of 510 eV, with no spin–orbit coupling, zero-point energy, tunnelling or entropy. The periodic cell has 180 sites and one defect, 8.4 Å from its images. Its size is fixed, as are the atoms at its second boundary, 12.1 Å away. The perfect crystal's cell has 96 sites, and meshes that are about as dense. The perfect crystal's lowest form was also relaxed in r²SCAN in a cell of 324 sites. That changes its lowest energy by -0.18 eV in r²SCAN, and the segregation energies count from there. PBEsol and RPBE take r²SCAN's change. The perfect crystal's barriers are still the smaller cell's. A learned potential proposed the defect's forms and the hops between them, some of several atoms at once, within about 4.5 Å of the boundary. An optimiser of ours then relaxed on r²SCAN's forces the forms that might be lowest, and the forms and saddles of the lowest routes, aiming at 0.03 eV/Å, on 4 k-points and with a Gaussian smearing of 0.25 eV. Those runs had no spin. It passed by those of the host's hops that the potential, corrected by the case's DFT results, put about 0.3 eV or more under their route's top. For some lesser hop it found only a path that stays under the route's top, and no saddle. Hops in which atoms pass from site to site in a ring round the cell, or that take an antisite about half its width from the rest of the defect, were left out. Each relaxed hop was traced from end to end, in steps that move no atom by more than about 1 Å, so a short one may have no points but its ends and its top. No frequencies were calculated. Each energy is a single point on 25 k-points, with a search for lower electronic states, extrapolated from a smearing of 0.15 eV. There the program solves a few k-points and interpolates to the rest, and the search's trials take a coarser mesh. The other methods are such single points on r²SCAN's deciding structures, on 25 k-points, scaled to their own volume of CoSi2: PBEsol (390 eV, lengths × 0.9993) and RPBE (390 eV, lengths × 1.0144). Lengths, charges and moments are r²SCAN's. A route is a chain of hops that carries Ta on without end, at least partly along the named direction, and its migration barrier is its highest point over that defect's lowest form. A guest and its vacancy or extra atom travel together, within about half the cell's width, so routes on which they part are left out. Of the host's atoms only Co was sent from site to site, so forms and routes with antisites weren't sought, though any that turned up count. They could raise or lower the barrier. Each migration barrier counts from the lowest state in its own cell, so where the boundary binds the mover it can have a higher one than the crystal and still carry more.", "known_errors": "In random cases without a gap, a second search, twice as hard and on another potential, changed the easiest direction's value by 0.03 eV on average (2% of the mean value), and by over 0.1 eV in 4 of 32, and the other direction's by 0.02 eV on average (1% of the mean value), and by over 0.1 eV in 3 of 32. In tests, mostly of metals' grain boundaries, a new search in a cell of about twice the area changed the easiest direction's value by 0.15 eV on average (8% of the mean value), and by over 0.1 eV in 7 of 12, and the other direction's by 0.13 eV on average (6% of the mean value), and by over 0.1 eV in 3 of 11. One ordered boundary or interface at 0 K isn't a real one, which is more disordered and has many routes. ", "lab_check": "Too few measurements could be compared to pass or fail our migration barriers in conducting compounds. The mean error of r²SCAN was 1.56 eV for 3 loosely measured activation energies of guests in films of TiN (205% of their size, with all of ours too high). Such measurements disagree widely, and a film may have open gaps between its grains.", "clean_boundary": {"method": "r²SCAN", "crystal": "fluorite", "sigma": 11, "disorientation_deg": 50.48, "energy_J_m2": 1.024, "excess_volume_A": 0.06, "roomiest_hole_radius_A": 2.29, "roomiest_hole_radius_in_the_bulk_A": 2.3, "repeat_in_coincidence_cells": 2, "found_by": "A search of 2,272 trials on interatomic potentials, ranked by the learned PET-MAD, varied the grains' slide, the boundary's number of atoms and its repeat, at the crystal's composition. r²SCAN relaxed the lowest candidates, and this is the lowest of those that ended soundly, or the simplest that ties with it."}, "doubts": ["At the boundary a lone Co vacancy's lowest route passes through antisites in r²SCAN. Those weren't sought systematically beside the guest, so the guest's barrier may be too high, and its values don't compare with that vacancy's.", "Some of these results are doubtful; see the notes after them."], "in_the_perfect_crystal": [{"defect": "Ta in place of Co, with one Co vacancy", "searched": {"PET-MAD": {"starts": 108, "forms": 34, "paths": 390}, "r²SCAN": {"forms": 8, "paths": 6, "further_tops_looked_at": 5}}, "forms": [{"form": "A", "Ta": {"neighbours_A": {"Si": [2.47, 2.48, 2.5, 2.5, 2.52, 2.52, 2.55, 2.66], "Co": [2.59, 2.59, 2.66, 2.67, 2.68]}, "next_atom_beyond_those_A": 4.25, "Voronoi_volume_A3": 11.8, "from_the_nearest_Co_site_A": 2.61, "Bader_charge_e": 0.99}, "emptiest_Co_site_before_it_was_emptied": {"neighbours_A": {"Si": [2.3, 2.3, 2.3, 2.3, 2.3, 2.3, 2.3, 2.3]}, "next_atom_beyond_those_A": 3.76, "Voronoi_volume_A3": 10.6}, "nearest_atom_to_that_site_now_A": 1.87, "Ta_to_that_A": 4.53, "over_the_lowest_form_eV": {"r²SCAN": 0.0}}, {"form": "B", "Ta": {"neighbours_A": {"Si": [2.48, 2.48, 2.48, 2.48, 2.5, 2.5, 2.52, 2.52], "Co": [2.63, 2.65, 2.66, 2.67, 2.67]}, "next_atom_beyond_those_A": 4.38, "Voronoi_volume_A3": 11.6, "from_the_nearest_Co_site_A": 2.64, "Bader_charge_e": 0.93}, "emptiest_Co_site_before_it_was_emptied": {"neighbours_A": {"Si": [2.3, 2.3, 2.3, 2.3, 2.3, 2.3, 2.3, 2.3]}, "next_atom_beyond_those_A": 3.76, "Voronoi_volume_A3": 10.6}, "nearest_atom_to_that_site_now_A": 2.2, "Ta_to_that_A": 5.93, "over_the_lowest_form_eV": {"r²SCAN": 0.43}}, {"form": "C", "Ta": {"neighbours_A": {"Si": [2.44, 2.44, 2.49, 2.49, 2.49, 2.49, 2.51, 2.51], "Co": [2.63, 2.64, 2.65, 2.65]}, "next_atom_beyond_those_A": 4.4, "Voronoi_volume_A3": 11.7, "from_the_nearest_Co_site_A": 2.65, "Bader_charge_e": 0.85}, "emptiest_Co_site_before_it_was_emptied": {"neighbours_A": {"Si": [2.3, 2.3, 2.3, 2.3, 2.3, 2.3, 2.3, 2.3]}, "next_atom_beyond_those_A": 3.76, "Voronoi_volume_A3": 10.6}, "nearest_atom_to_that_site_now_A": 2.29, "Ta_to_that_A": 2.65, "over_the_lowest_form_eV": {"r²SCAN": 0.46}}, {"form": "D", "Ta": {"neighbours_A": {"Si": [2.41, 2.41, 2.46, 2.47, 2.68, 2.76, 2.76, 2.82]}, "next_atom_beyond_those_A": 3.04, "Voronoi_volume_A3": 14.9, "from_the_nearest_Co_site_A": 0.83, "Bader_charge_e": 0.77}, "emptiest_Co_site_before_it_was_emptied": {"neighbours_A": {"Si": [2.3, 2.3, 2.3, 2.3, 2.3, 2.3, 2.3, 2.3]}, "next_atom_beyond_those_A": 3.76, "Voronoi_volume_A3": 10.6}, "nearest_atom_to_that_site_now_A": 1.67, "Ta_to_that_A": 3.72, "over_the_lowest_form_eV": {"r²SCAN": 0.48}}, {"form": "E", "Ta": {"neighbours_A": {"Si": [2.46, 2.47, 2.51, 2.53, 2.54, 2.56, 2.57, 2.6, 2.77], "Co": [2.61, 2.62, 2.71, 2.71, 2.81]}, "next_atom_beyond_those_A": 4.23, "Voronoi_volume_A3": 11.7, "from_the_nearest_Co_site_A": 2.49, "Bader_charge_e": 1.01}, "antisites": ["Co on Si, 2.3 Å from the empty site", "Si on Co, 3.8 Å from the empty site"], "atoms_between_sites": ["Ta"], "element_of_the_empty_site": "Co", "emptiest_Co_site_before_it_was_emptied": {"neighbours_A": {"Si": [2.3, 2.3, 2.3, 2.3, 2.3, 2.3, 2.3, 2.3]}, "next_atom_beyond_those_A": 3.76, "Voronoi_volume_A3": 10.6}, "nearest_atom_to_that_site_now_A": 0.1, "Ta_to_that_A": 2.49, "host_atoms_well_off_their_sites": 2, "over_the_lowest_form_eV": {"r²SCAN": 1.69}}], "main_hops": [{"hop": 1, "between_forms": ["D", "C"], "atoms_that_move_A": [["Ta", 2.68]], "Ta_at_the_top": {"neighbours_A": {"Si": [2.36, 2.36, 2.37, 2.37]}, "next_atom_beyond_those_A": 2.8, "Voronoi_volume_A3": 14.7, "Bader_charge_e": 0.77}, "top_over_its_two_ends_eV": {"r²SCAN": [1.79, 1.81]}, "top_over_the_lowest_form_eV": {"r²SCAN": 2.27}}, {"hop": 2, "between_forms": ["E", "B"], "atoms_that_move_A": [["Co", 2.19], ["Si", 2.16]], "Co_at_the_top": {"neighbours_A": {"Si": [2.22, 2.24, 2.26, 2.36, 2.75], "Co": [2.65]}, "next_atom_beyond_those_A": 3.12, "Voronoi_volume_A3": 14.8, "Bader_charge_e": -0.47}, "top_over_its_two_ends_eV": {"r²SCAN": [0.88, 2.14]}, "top_over_the_lowest_form_eV": {"r²SCAN": 2.57}}], "lowest_route_in_any_direction": {"hops_in_a_repeat": 20, "repeat_A": 3.76, "highest_hop": 2, "migration_barrier_eV": {"r²SCAN": 2.57, "PBEsol": 2.33, "RPBE": 2.09}}}], "at_the_boundary": [{"defect": "Ta in place of Co, with one Co vacancy", "searched": {"PET-MAD": {"starts": 636, "forms": 449, "paths": 410}, "r²SCAN": {"forms": 43, "paths": 14, "further_tops_looked_at": 6}}, "forms": [{"form": "A", "Ta": {"height_A": 0.07, "neighbours_A": {"Si": [2.53, 2.59, 2.61, 2.61, 2.62, 2.64, 2.67, 2.71, 2.74], "Co": [2.7]}, "next_atom_beyond_those_A": 3.56, "Voronoi_volume_A3": 14.9, "from_the_nearest_Co_site_A": 0.14}, "emptiest_Co_site_before_it_was_emptied": {"height_A": 1.31, "neighbours_A": {"Si": [2.29, 2.31, 2.32, 2.34, 2.35, 2.39, 2.47], "Co": [2.54, 2.62, 2.64, 2.73, 2.73]}, "next_atom_beyond_those_A": 3.49, "Voronoi_volume_A3": 10.9}, "nearest_atom_to_that_site_now_A": 2.1, "Ta_to_that_A": 5.98, "over_the_lowest_form_eV": {"r²SCAN": 0.0}}, {"form": "B", "Ta": {"height_A": 0.03, "neighbours_A": {"Si": [2.54, 2.6, 2.61, 2.61, 2.62, 2.66, 2.67, 2.69, 2.75], "Co": [2.7]}, "next_atom_beyond_those_A": 3.56, "Voronoi_volume_A3": 14.9, "from_the_nearest_Co_site_A": 0.15}, "emptiest_Co_site_before_it_was_emptied": {"height_A": 1.31, "neighbours_A": {"Si": [2.29, 2.31, 2.32, 2.34, 2.35, 2.39, 2.47], "Co": [2.54, 2.62, 2.64, 2.73, 2.73]}, "next_atom_beyond_those_A": 3.49, "Voronoi_volume_A3": 10.9}, "nearest_atom_to_that_site_now_A": 2.18, "Ta_to_that_A": 2.71, "host_atoms_well_off_their_sites": 1, "over_the_lowest_form_eV": {"r²SCAN": 0.03}}, {"form": "C", "Ta": {"height_A": 0.01, "neighbours_A": {"Si": [2.53, 2.6, 2.61, 2.62, 2.62, 2.65, 2.67, 2.7, 2.72], "Co": [2.74]}, "next_atom_beyond_those_A": 3.57, "Voronoi_volume_A3": 15.0, "from_the_nearest_Co_site_A": 0.19}, "emptiest_Co_site_before_it_was_emptied": {"height_A": 1.31, "neighbours_A": {"Si": [2.29, 2.31, 2.32, 2.34, 2.35, 2.39, 2.47], "Co": [2.54, 2.62, 2.64, 2.73, 2.73]}, "next_atom_beyond_those_A": 3.49, "Voronoi_volume_A3": 10.9}, "nearest_atom_to_that_site_now_A": 2.2, "Ta_to_that_A": 2.73, "host_atoms_well_off_their_sites": 1, "over_the_lowest_form_eV": {"r²SCAN": 0.05}}, {"form": "D", "Ta": {"height_A": 0.02, "neighbours_A": {"Si": [2.54, 2.55, 2.55, 2.57, 2.89, 2.92, 3.01, 3.05], "Co": [2.71, 2.83, 2.91, 2.93, 3.1, 3.12]}, "next_atom_beyond_those_A": 3.21, "Voronoi_volume_A3": 15.2, "from_the_nearest_Co_site_A": 1.36}, "emptiest_Co_site_before_it_was_emptied": {"height_A": 1.31, "neighbours_A": {"Si": [2.29, 2.31, 2.32, 2.34, 2.35, 2.39, 2.47], "Co": [2.54, 2.62, 2.64, 2.73, 2.73]}, "next_atom_beyond_those_A": 3.49, "Voronoi_volume_A3": 10.9}, "nearest_atom_to_that_site_now_A": 2.1, "Ta_to_that_A": 6.34, "over_the_lowest_form_eV": {"r²SCAN": 0.13}}, {"form": "E", "Ta": {"height_A": 0.68, "neighbours_A": {"Co": [2.4, 2.47, 2.51], "Si": [2.46, 2.58, 2.63, 2.74, 2.76, 2.82]}, "next_atom_beyond_those_A": 3.07, "Voronoi_volume_A3": 15.2, "from_the_nearest_Co_site_A": 2.27}, "antisites": ["Ta on Si, 2.5 Å from the empty site"], "atoms_between_sites": ["Si", "Si"], "element_of_the_empty_site": "Co", "emptiest_Co_site_before_it_was_emptied": {"height_A": 1.31, "neighbours_A": {"Si": [2.29, 2.31, 2.32, 2.34, 2.35, 2.39, 2.47], "Co": [2.54, 2.62, 2.64, 2.73, 2.73]}, "next_atom_beyond_those_A": 3.49, "Voronoi_volume_A3": 10.9}, "nearest_atom_to_that_site_now_A": 1.6, "Ta_to_that_A": 4.55, "host_atoms_well_off_their_sites": 1, "over_the_lowest_form_eV": {"r²SCAN": 3.31}}], "main_hops": [{"hop": 1, "between_forms": ["one that isn't listed", "one that isn't listed"], "atoms_that_move_A": [["Co", 2.74], ["Co", 2.43], ["Si", 2.07], ["Si", 0.83]], "Co_at_the_top": {"height_A": 1.41, "neighbours_A": {"Si": [2.1, 2.15, 2.35, 2.35, 2.62, 2.64], "Co": [2.28]}, "next_atom_beyond_those_A": 2.97, "Voronoi_volume_A3": 13.5}, "top_over_the_lowest_form_eV": {"r²SCAN": 3.77}}, {"hop": 2, "between_forms": ["one that isn't listed", "one that isn't listed"], "atoms_that_move_A": [["Ta", 2.47], ["Si", 2.13], ["Si", 1.19]], "Ta_at_the_top": {"height_A": 1.17, "neighbours_A": {"Co": [2.3, 2.4, 2.6], "Si": [2.44, 2.62, 2.68, 2.69, 2.7, 2.83]}, "next_atom_beyond_those_A": 3.25, "Voronoi_volume_A3": 14.6}, "top": "A saddle that converged only to 0.24 eV/Å.", "top_over_the_lowest_form_eV": {"r²SCAN": 3.78}}, {"hop": 3, "between_forms": ["E", "D"], "atoms_that_move_A": [["Si", 2.22], ["Si", 1.99], ["Ta", 1.93]], "Ta_at_the_top": {"height_A": 0.73, "neighbours_A": {"Co": [2.32, 2.47], "Si": [2.41, 2.6, 2.65, 2.67, 2.69]}, "next_atom_beyond_those_A": 3.0, "Voronoi_volume_A3": 16.2}, "top_over_its_two_ends_eV": {"r²SCAN": [0.53, 3.71]}, "top_over_the_lowest_form_eV": {"r²SCAN": 3.84}}], "lowest_route_along_[1-10]": {"highest_hop": 3, "migration_barrier_eV": {"r²SCAN": 3.84, "PBEsol": 3.42, "RPBE": 3.29}}, "lowest_route_along_[33-2]": {"highest_hop": 3, "migration_barrier_eV": {"r²SCAN": 3.84, "PBEsol": 3.42, "RPBE": 3.29}}}], "result": {"in the perfect crystal": {"migration_barrier_eV": {"r²SCAN": 2.57, "PBEsol": 2.33, "RPBE": 2.09}}, "along [1-10]": {"migration_barrier_eV": {"r²SCAN": 3.84, "PBEsol": 3.42, "RPBE": 3.29}}, "along [33-2]": {"migration_barrier_eV": {"r²SCAN": 3.84, "PBEsol": 3.42, "RPBE": 3.29}}, "segregation_energy_eV_negative_if_bound": {"r²SCAN": -3.03, "PBEsol": -2.71, "RPBE": -2.61}, "easiest_top_over_the_lowest_state_in_the_perfect_crystal_eV": {"r²SCAN": 0.81, "PBEsol": 0.71, "RPBE": 0.68}, "easiest_direction_less_the_perfect_crystal_eV": {"r²SCAN": 1.27, "PBEsol": 1.09, "RPBE": 1.2}, "agreement": "The methods agree on the sign. In r²SCAN, PBEsol and RPBE the migration barrier is higher along the boundary. They span 0.18 eV, or 14% of the largest.", "with_the_segregation_energy_counted": {"about": "That difference plus the segregation energy is the change in the activation energy of the flux that this defect carries, while it's dilute and in equilibrium with the perfect crystal. A strongly bound one soon fills its sites, and then gains less. Another defect may carry more.", "easiest_direction_less_the_perfect_crystal_eV": {"r²SCAN": -1.76, "PBEsol": -1.62, "RPBE": -1.41}, "agreement": "The methods agree on the sign. In r²SCAN, PBEsol and RPBE that flux has a lower activation energy along the boundary. They span 0.35 eV, or 20% of the largest."}, "log10_rates": {"about": "The common logarithm of (kT/h) exp(−E/kT), per second, with that migration barrier as E. The prefactor is assumed, and entropies and correlation are left out, so it may be off by a few powers of ten. It's for a defect that is already there.", "at_100_C": {"easiest direction": {"r²SCAN": -39.0, "PBEsol": -33.3, "RPBE": -31.5, "spread": 7.5}, "perfect crystal": {"r²SCAN": -21.8, "PBEsol": -18.6, "RPBE": -15.3, "spread": 6.5}}, "at_400_C": {"easiest direction": {"r²SCAN": -15.6, "PBEsol": -12.5, "RPBE": -11.5, "spread": 4.1}, "perfect crystal": {"r²SCAN": -6.1, "PBEsol": -4.3, "RPBE": -2.5, "spread": 3.6}}}}, "structures": {"of": "Ta in place of Co, with one Co vacancy, at the boundary, relaxed in r²SCAN", "cell_A": [[9.3966, 6.233, 0.0], [-5.638, 6.233, 0.0], [0.0, 0.0, 24.167]], "boundary_at_z_A": 12.08, "symbols": "Si Si Si Si Si Si Si Si Si Si Si Si Si Si Si Si Si Si Si Si Co Co Co Co Co Co Si Si Si Si Si Si Si Si Si Si Si Si Si Si Si Si Si Si Si Si Si Si Si Si Si Si Si Si Si Si Si Si Si Si Si Si Si Si Si Si Si Si Si Si Si Si Si Si Si Si Si Si Si Si Si Si Si Si Si Si Si Si Si Si Si Si Si Si Si Si Si Si Si Si Si Si Si Si Si Si Si Si Si Si Si Si Si Si Si Si Si Si Si Si Si Si Si Si Si Si Co Co Co Co Co Co Co Co Co Co Co Co Co Co Co Co Co Co Co Co Co Co Co Co Co Co Co Co Co Co Co Co Co Co Co Co Co Co Co Co Co Co Co Co Co Co Co Co Co Co Co Co Ta", "lowest_form_A": [[5.77, 3.02, 0.04], [1.75, 3.0, 0.04], [3.74, 4.72, 1.1], [7.53, 4.78, 1.14], [3.75, 0.21, 1.38], [7.53, 0.15, 1.49], [1.9, 6.19, 22.57], [3.75, 0.09, 22.69], [7.52, 4.69, 23.04], [3.75, 4.53, 23.04], [7.65, 9.26, 0.04], [3.63, 9.23, 0.04], [5.62, 10.95, 1.1], [9.41, 11.02, 1.14], [5.63, 6.44, 1.38], [9.41, 6.39, 1.49], [3.78, 12.42, 22.57], [5.63, 6.33, 22.69], [9.4, 10.92, 23.04], [5.63, 10.76, 23.04], [7.51, 2.23, 22.85], [1.81, 0.6, 24.09], [5.7, 0.65, 24.14], [9.39, 8.46, 22.85], [3.69, 6.83, 24.09], [7.58, 6.89, 24.14], [5.64, 1.8, 2.28], [1.88, 1.76, 2.29], [3.76, 3.48, 3.26], [7.51, 3.48, 3.28], [1.87, 5.19, 4.04], [5.64, 5.19, 4.05], [1.89, 0.65, 4.74], [5.63, 0.65, 4.73], [3.76, 2.32, 5.54], [7.52, 2.32, 5.53], [1.88, 4.05, 6.45], [5.63, 4.03, 6.4], [3.73, 5.72, 7.23], [7.52, 5.74, 7.21], [7.52, 1.16, 7.92], [3.77, 1.19, 7.94], [1.92, 2.89, 8.73], [5.64, 2.86, 8.73], [7.44, 4.51, 9.47], [3.78, 4.54, 9.73], [7.58, -0.13, 10.63], [5.66, 6.25, 10.39], [1.86, 1.68, 10.92], [5.68, 1.61, 10.93], [3.93, 3.23, 12.06], [7.61, 2.98, 12.15], [5.65, 1.49, 13.2], [1.85, 1.63, 13.17], [5.68, 6.16, 13.73], [1.94, 5.99, 13.43], [3.79, 4.47, 14.38], [7.5, 4.37, 14.47], [5.65, 2.75, 15.38], [1.91, 2.8, 15.37], [7.52, 1.05, 16.22], [3.76, 1.1, 16.14], [7.51, 5.63, 16.85], [3.75, 5.6, 16.87], [5.63, 3.92, 17.69], [1.88, 3.95, 17.64], [7.52, 2.21, 18.54], [3.75, 2.2, 18.54], [5.64, 0.52, 19.35], [1.87, 0.53, 19.33], [1.86, 5.06, 20.05], [5.64, 5.07, 20.05], [7.51, 3.39, 20.77], [3.76, 3.35, 20.84], [1.95, 1.62, 21.77], [5.56, 1.65, 21.79], [7.52, 8.03, 2.29], [3.76, 8.0, 2.28], [5.65, 9.72, 3.27], [9.38, 9.72, 3.29], [3.77, 11.42, 4.04], [7.53, 11.43, 4.05], [3.77, 6.87, 4.71], [7.51, 6.88, 4.73], [5.64, 8.55, 5.53], [9.4, 8.56, 5.55], [3.76, 10.28, 6.4], [7.52, 10.3, 6.45], [5.65, 11.97, 7.24], [9.41, 11.96, 7.28], [9.39, 7.43, 7.93], [5.64, 7.42, 7.94], [3.77, 9.07, 8.64], [7.51, 9.15, 8.71], [9.4, 10.88, 9.76], [5.7, 10.87, 9.68], [9.4, 6.34, 10.38], [7.5, 12.39, 10.64], [3.81, 7.78, 10.94], [7.5, 7.94, 10.91], [5.49, 9.53, 12.1], [9.38, 9.51, 12.05], [7.52, 7.87, 13.19], [3.8, 7.7, 13.23], [7.46, 12.34, 13.44], [3.76, 12.48, 13.7], [5.62, 10.79, 14.37], [9.39, 10.82, 14.32], [7.51, 9.06, 15.38], [3.75, 9.02, 15.4], [9.39, 7.34, 16.13], [5.64, 7.32, 16.14], [9.39, 11.85, 16.8], [5.64, 11.86, 16.85], [7.51, 10.2, 17.63], [3.76, 10.17, 17.67], [9.4, 8.44, 18.52], [5.65, 8.44, 18.54], [7.52, 6.76, 19.33], [3.76, 6.75, 19.35], [3.76, 11.3, 20.05], [7.53, 11.3, 20.05], [9.39, 9.63, 20.76], [5.65, 9.59, 20.83], [3.83, 7.86, 21.77], [7.44, 7.88, 21.79], [5.64, 4.11, 2.03], [1.87, 4.04, 2.05], [3.76, 1.2, 3.45], [7.52, 1.21, 3.47], [3.75, 4.62, 5.23], [7.52, 4.62, 5.24], [1.89, 1.75, 6.75], [5.64, 1.75, 6.74], [5.59, 5.15, 8.43], [1.9, 5.16, 8.55], [7.58, 2.21, 9.97], [3.79, 2.25, 10.0], [3.97, 5.6, 12.05], [3.77, 2.18, 14.1], [7.55, 2.02, 14.19], [5.62, 5.03, 15.66], [1.89, 5.07, 15.54], [5.63, 1.63, 17.36], [1.88, 1.65, 17.33], [7.52, 4.51, 18.84], [3.74, 4.49, 18.88], [3.76, 1.06, 20.6], [7.52, 1.08, 20.6], [1.85, 3.91, 22.09], [5.66, 3.96, 22.1], [7.53, 10.34, 2.03], [3.75, 10.28, 2.05], [5.64, 7.44, 3.44], [9.4, 7.44, 3.49], [5.65, 10.86, 5.24], [9.4, 10.87, 5.27], [3.76, 7.97, 6.7], [7.51, 8.0, 6.74], [7.54, 11.44, 8.54], [3.77, 11.39, 8.46], [9.4, 8.61, 9.93], [5.61, 8.6, 9.96], [3.72, 10.22, 10.71], [9.41, 11.89, 12.02], [5.46, 11.93, 12.04], [5.63, 8.52, 14.15], [9.4, 8.56, 14.16], [7.5, 11.34, 15.52], [3.75, 11.3, 15.61], [7.52, 7.89, 17.34], [3.76, 7.86, 17.37], [9.39, 10.75, 18.8], [5.64, 10.74, 18.86], [5.64, 7.3, 20.6], [9.4, 7.31, 20.59], [3.73, 10.14, 22.08], [7.54, 10.2, 22.1], [7.54, 5.51, 12.02]], "top_of_the_easiest_route_A": [[5.77, 3.02, 0.04], [1.75, 3.0, 0.04], [3.74, 4.72, 1.1], [7.53, 4.78, 1.14], [3.75, 0.21, 1.38], [7.53, 0.15, 1.49], [1.9, 6.19, 22.57], [3.75, 0.09, 22.69], [7.52, 4.69, 23.04], [3.75, 4.53, 23.04], [7.65, 9.26, 0.04], [3.63, 9.23, 0.04], [5.62, 10.95, 1.1], [9.41, 11.02, 1.14], [5.63, 6.44, 1.38], [9.41, 6.39, 1.49], [3.78, 12.42, 22.57], [5.63, 6.33, 22.69], [9.4, 10.92, 23.04], [5.63, 10.76, 23.04], [7.51, 2.23, 22.85], [1.81, 0.6, 24.09], [5.7, 0.65, 24.14], [9.39, 8.46, 22.85], [3.69, 6.83, 24.09], [7.58, 6.89, 24.14], [5.65, 1.8, 2.29], [1.89, 1.76, 2.29], [3.77, 3.48, 3.28], [7.52, 3.5, 3.31], [1.9, 5.18, 4.06], [5.67, 5.18, 4.08], [1.9, 0.63, 4.73], [5.64, 0.63, 4.72], [3.77, 2.3, 5.54], [7.55, 2.31, 5.55], [1.9, 4.03, 6.44], [5.66, 4.03, 6.45], [3.79, 5.71, 7.26], [7.58, 5.7, 7.34], [7.54, 1.15, 7.93], [3.8, 1.16, 7.93], [1.93, 2.86, 8.71], [5.69, 2.83, 8.69], [7.48, 4.44, 9.7], [3.78, 4.56, 9.74], [7.56, -0.13, 10.59], [5.65, 6.14, 10.62], [1.84, 1.25, 13.46], [5.66, 1.45, 10.87], [4.41, 3.38, 12.06], [6.99, 3.27, 12.06], [5.6, 1.44, 13.19], [0.73, 0.4, 10.32], [5.55, 6.17, 13.6], [1.87, 6.07, 13.51], [3.73, 4.49, 14.34], [7.44, 4.46, 14.41], [5.58, 2.78, 15.35], [1.87, 2.8, 15.37], [7.49, 1.08, 16.12], [3.73, 1.09, 16.1], [7.47, 5.62, 16.82], [3.72, 5.61, 16.85], [5.6, 3.94, 17.65], [1.87, 3.94, 17.64], [7.49, 2.2, 18.51], [3.74, 2.2, 18.53], [5.63, 0.53, 19.32], [1.86, 0.52, 19.32], [1.86, 5.07, 20.05], [5.63, 5.06, 20.05], [7.5, 3.39, 20.76], [3.76, 3.35, 20.83], [1.94, 1.62, 21.76], [5.55, 1.65, 21.78], [7.52, 8.03, 2.29], [3.77, 8.0, 2.29], [5.65, 9.72, 3.29], [9.39, 9.71, 3.29], [3.78, 11.41, 4.07], [7.52, 11.42, 4.07], [3.78, 6.87, 4.74], [7.53, 6.87, 4.72], [5.66, 8.53, 5.55], [9.42, 8.54, 5.55], [3.79, 10.28, 6.51], [7.54, 10.25, 6.44], [5.66, 11.94, 7.28], [9.44, 11.94, 7.26], [9.41, 7.41, 7.95], [5.66, 7.37, 7.94], [3.78, 9.05, 8.75], [7.53, 9.08, 8.7], [9.41, 10.9, 9.74], [5.8, 10.66, 9.69], [9.23, 4.79, 11.43], [7.39, 12.45, 10.58], [3.77, 7.79, 10.9], [7.58, 7.78, 10.88], [5.35, 9.49, 12.02], [9.06, 9.55, 12.06], [7.46, 7.86, 13.16], [3.7, 7.8, 13.16], [7.54, 12.25, 13.52], [3.6, 12.36, 13.64], [5.61, 10.74, 14.41], [9.4, 10.71, 14.39], [7.48, 9.02, 15.36], [3.69, 9.02, 15.36], [9.37, 7.31, 16.14], [5.6, 7.32, 16.11], [9.39, 11.85, 16.82], [5.62, 11.84, 16.83], [7.49, 10.17, 17.65], [3.74, 10.17, 17.65], [9.38, 8.44, 18.51], [5.62, 8.43, 18.52], [7.51, 6.76, 19.32], [3.74, 6.76, 19.33], [3.74, 11.3, 20.04], [7.51, 11.3, 20.04], [9.39, 9.62, 20.76], [5.64, 9.59, 20.82], [3.82, 7.86, 21.76], [7.43, 7.88, 21.78], [5.65, 4.11, 2.04], [1.87, 4.04, 2.06], [3.77, 1.2, 3.45], [7.53, 1.21, 3.48], [3.78, 4.61, 5.26], [7.56, 4.63, 5.32], [1.89, 1.71, 6.75], [5.67, 1.73, 6.71], [5.67, 5.12, 8.55], [1.93, 5.15, 8.51], [7.52, 2.18, 9.98], [3.87, 2.26, 9.94], [7.37, 5.72, 12.22], [3.73, 5.65, 12.04], [3.71, 2.22, 14.02], [7.46, 2.18, 14.1], [5.58, 5.06, 15.58], [1.87, 5.06, 15.56], [5.61, 1.64, 17.32], [1.86, 1.64, 17.33], [7.5, 4.51, 18.82], [3.74, 4.5, 18.86], [3.75, 1.06, 20.59], [7.51, 1.08, 20.59], [1.85, 3.91, 22.08], [5.66, 3.96, 22.1], [7.52, 10.34, 2.04], [3.75, 10.28, 2.06], [5.65, 7.43, 3.45], [9.41, 7.43, 3.48], [5.65, 10.84, 5.29], [9.41, 10.84, 5.26], [3.79, 7.98, 6.75], [7.54, 7.93, 6.74], [7.56, 11.38, 8.51], [3.85, 11.38, 8.75], [9.4, 8.65, 9.95], [5.68, 8.42, 9.97], [9.33, 11.84, 12.04], [5.64, 11.94, 12.14], [5.58, 8.49, 14.1], [9.39, 8.44, 14.1], [7.52, 11.29, 15.58], [3.71, 11.28, 15.59], [7.49, 7.87, 17.32], [3.73, 7.87, 17.33], [9.38, 10.74, 18.81], [5.62, 10.73, 18.86], [5.63, 7.3, 20.59], [9.39, 7.31, 20.59], [3.73, 10.14, 22.08], [7.54, 10.2, 22.09], [2.03, 2.4, 11.35]]}, "notes_on_the_results": {"doubts": ["For Ta in place of Co, with one Co vacancy, at the boundary: its route along [1-10] passes a form with an atom on another element's site, and such routes weren't sought systematically.", "For Ta in place of Co, with one Co vacancy, at the boundary: its route along [33-2] passes a form with an atom on another element's site, and such routes weren't sought systematically.", "For Ta in place of Co, with one Co vacancy, in the perfect crystal: its route in any direction passes a form with an atom on another element's site, and such routes weren't sought systematically."]}, "run_times": ["search for forms and paths on the learned potential PET-MAD (179 atoms): 16,642 s on 16 vCPUs (AMD EPYC).", "force constants on the learned potential PET-MAD, from which DFT's optimiser starts, 14 runs (179 atoms): 94 to 640 s each on 8 vCPUs (AMD EPYC, Intel Xeon).", "r²SCAN relaxations of forms, paths and saddles in the DFT code, 16 runs (179 atoms): 14 to 219 s each on one H100.", "search for forms and paths on the learned potential PET-MAD, 20 runs (95 to 179 atoms): 3 to 5,415 s each on 8 vCPUs (AMD EPYC, Intel Xeon).", "r²SCAN single point, with a search for lower electronic states, in the DFT code, 11 runs (179 to 324 atoms): 58 to 93 s each on one H100.", "PBEsol stresses of the perfect crystal, for its lattice, in the DFT code (3 atoms): 6 s on 16 vCPUs (AMD EPYC).", "PBEsol single point, with a search for lower electronic states, in the DFT code, 4 runs (179 to 180 atoms): 24 to 28 s each on one H100.", "RPBE stresses of the perfect crystal, for its lattice, in the DFT code (3 atoms): 6 s on 16 vCPUs (AMD EPYC).", "RPBE single point, with a search for lower electronic states, in the DFT code, 3 runs (179 atoms): 25 to 37 s each on one H100.", "RPBE single point, with a search for lower electronic states, in the DFT code (180 atoms): 26 s on one H200.", "r²SCAN relaxations of forms, paths and saddles in the DFT code, 13 runs (95 atoms): 176 to 1,492 s each on 8 vCPUs (AMD EPYC 9755).", "r²SCAN single point, with a search for lower electronic states, in the DFT code, 9 runs (95 to 96 atoms): 340 to 836 s each on 8 vCPUs (AMD EPYC, AMD EPYC 9755).", "PBEsol single point, with a search for lower electronic states, in the DFT code, 3 runs (95 to 96 atoms): 149 to 227 s each on 8 vCPUs (AMD EPYC, AMD EPYC 9755).", "RPBE single point, with a search for lower electronic states, in the DFT code, 3 runs (95 to 96 atoms): 137 to 432 s each on 8 vCPUs (AMD EPYC, AMD EPYC 9755).", "r²SCAN relaxation (95 atoms): 101 s on 8 vCPUs (AMD EPYC 9755).", "r²SCAN relaxation (323 atoms): 13 s on one H100."]}